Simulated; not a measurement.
{"property": "adsorption energy beyond DFT", "adsorbate": "NH3", "adsorbate_name": "ammonia", "adsorbate_formula": "H3N", "surface": "bare Cu₂O(111)", "series": ["Adsorption of the hydrides of C, N, O and F on bare Cu₂O(111), changing the element", "Adsorption of the hydrides of group 15 on bare Cu₂O(111), changing the element", "Adsorption of ammonia and the methylamines on bare Cu₂O(111), changing the number of methyl groups", "Adsorption of ammonia and the primary amines, RNH2, on bare Cu₂O(111), changing the group R", "Adsorption of NHx on bare Cu₂O(111), changing the number of H", "Adsorption of NH3 on bare oxides, changing the oxide"], "definition": "The energy of the slab with one adsorbate, less those of the relaxed clean slab and the free adsorbate, so that a negative one means binding. It has no zero-point, thermal or spin–orbit term.", "slab": "The slab was cut from the bulk crystal, with 4 trilayers, of which the lowest 2 are held. Its back is bare and relaxed. Its cell has 32 O and 64 Cu, and one adsorbate on one side, which is 0.81 per nm².", "structures": "A value beyond DFT is from single points in our DFT code on r²SCAN+rVV10's lattice and structures, and not at its own minimum. The structure with the adsorbate is the lowest found in which it stays whole, from poses that learned potentials proposed. Its N is bonded to 1 Cu of the surface.", "methods": {"RPA": "Exact exchange and the RPA's correlation on PBEsol's orbitals, with PAW, cutoffs of 570 eV for the orbitals and 200 eV for the response, and our DFT code's own corrections for that cutoff and for the mesh. It takes the whole slab, without spin, in a cell 22 Å high, with the Γ point, and the free adsorbate in a box. rSE adds renormalised single excitations.", "the functionals": "Plane-wave PAW DFT in our DFT code, with a dipole correction and Gaussian smearing of 0.01 eV, extrapolated to none. r²SCAN+rVV10 relaxed the slabs at a cutoff of 570 eV with the Γ point. rev-vdW-DF2, RPBE-D3, HSE06-D3 and ωB97M-V are self-consistent single points on those structures, at 510 eV (570 for ωB97M-V). D3 is the dftd3 library's, with zero damping for RPBE and Becke–Johnson damping for HSE06. VASP 6.6.1 repeated the main single points at 600 eV, from two starts of the spins and with a free moment. The free adsorbate is in a box, at Γ. Our DFT code's cutoffs are the middle of a smooth edge, and its single points have its search for lower electronic states. The slab's runs have no spin, and that with the adsorbate was tested for a magnetic state."}, "known_errors": {"beyond DFT": "Against 25 measured energies of small molecules on bare MgO, TiO₂ and ZnO, RPA+rSE erred by 0.15 eV (24%) on average, nearly all by binding too strongly, which met our marks; RPA erred by 0.09 eV (15%) on average, which met our marks; r²SCAN+rVV10 erred by 0.12 eV (20%) in the same cases. In 76 adsorptions on covalent faces, mostly weak ones (with a median of 0.4 eV), correcting a cluster to CCSD(T) moved RPA+rSE by 0.03 eV (6%) on average, and the RPA alone lay 0.09 eV (17%) from the result. In tests of convergence alone, a finer mesh or a higher response cutoff moved the RPA by 0.01 eV (1%) on average.", "the functionals": "Against 25 measured energies of small molecules on bare MgO, TiO₂ and ZnO, r²SCAN+rVV10 passed our check. It missed them by 0.12 eV on average (20% of their mean), always binding too strongly, and changes between like cases by 0.08 eV (23%). The other methods' errors in the energies were 9% in rev-vdW-DF2, 17% in RPBE-D3, 24% in HSE06-D3 and 19% in ωB97M-V. In 76 adsorptions of molecules on silicon and, less often, its oxide and nitride, mostly weak ones, the mean differences from our values corrected to CCSD(T) were 8% (0.05 eV) for r²SCAN+rVV10, 10% for rev-vdW-DF2, 12% for ωB97M-V, 15% for RPBE-D3 and 17% for HSE06-D3. In 70 random cases, two searches that were at least as thorough as this one differed by over 0.05 eV in five (by up to 1.2 eV, or about 50%), and in a sixth only one of them found a minimum with the molecule whole. So a lower structure is missed in a few per cent or more. In 25 cases, 1.3 to 2 times the area moved the energy by 0.02 eV on average (1%), and 0.19 at most. In 27 cases on nine crystalline faces, a slab half as thick again moved it by 0.01 eV on average (1%) and 0.08 at most, but on rutile TiO₂(110) the thickness moved it by up to 0.3 eV (12%)."}, "notes": ["This is the stoichiometric face, whose singly bonded Cu have sunk sideways, 1.6 Å from their sites, and move easily. A face without them may be more stable, and wasn't tried.", "Relaxed again without the adsorbate, the slab ended 0.11 eV below its first form in r²SCAN+rVV10, and the energies count from that lower one. The search was then made again on the lowered slab, and its counts are of that second one."], "adsorption_energy_eV": {"RPA+rSE": -1.71, "RPA": -1.61, "r²SCAN+rVV10": -1.61, "rev-vdW-DF2": -1.51, "RPBE-D3": -1.57, "HSE06-D3": -1.69, "ωB97M-V": -1.79}, "agreement": "All the methods agree on the sign.", "parts_of_RPA+rSE_eV": {"without_correlation": -1.64, "RPA_correlation": 0.03, "single_excitations": -0.1}, "structure": {"about": "In Å, from the slab's nearest atom, with z along the outward normal.", "cell_ang": [[11.965, 0.0, 0.0], [-5.982, 10.362, 0.0], [0.0, 0.0, 26.0]], "adsorbate": ["N 0.21 0.02 1.90", "H 0.15 0.99 2.21", "H -0.50 -0.51 2.39", "H 1.12 -0.35 2.16"], "nearest_atoms_of_the_slab": ["Cu 0.00 0.00 0.00", "O -0.35 3.03 0.65", "O 3.06 -1.49 0.49", "Cu 1.22 2.58 -0.15", "Cu 3.03 0.20 -0.17", "Cu 1.59 -2.31 -0.18", "Cu -1.82 2.21 0.02", "Cu -1.67 -2.73 -0.05", "O -3.24 -2.18 0.64", "O -0.28 0.05 -1.82", "Cu -3.39 -0.52 -0.06"]}, "run_times": ["the RPA on PBEsol's orbitals, in our DFT code, 2 runs (96 to 100 atoms): 63 to 64 s each on one H100.", "the RPA on PBEsol's orbitals, for the free adsorbate, in our DFT code (4 atoms): 13 s on one H100."]}